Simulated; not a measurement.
{"formula": "CaLa3Zn2", "space_group": "P4/mmm", "property": "relaxed structure and formation energy", "method": {"name": "r²SCAN", "program": "dft", "known_error": "On alloys and other crystals with few anions or none in our tests, it missed measured formation enthalpies by 0.05 eV per atom and volumes by 1.5% on average. Its competing phases and elements may have used any of our builds. Put on one zero, their energies agreed within 0.13 meV per atom in nine of ten, but about one magnetic run in fifty ended in another state."}, "notes": ["A learned potential took the relaxation's first steps, and DFT finished it. No distortion of lower symmetry was looked for, except any that an order of spins or orbitals brings, so the crystal may be unstable against one.", "The hull is built from a list of measured and predicted phases of these elements, in the same method. Most of those were relaxed by a learned potential and then loosely by DFT, which in a few left the potential's cell as it was.", "The states at the Fermi level are averaged over about 0.1 eV.", "A label such as La1 counts that element's sites, in the structure's order.", "The formation energy is relative to fcc Ca, double hcp La and hcp Zn.", "Our list of phases has no other structure of this formula, so none was compared."], "caution": "Some of these results are doubtful; see the notes after them.", "values": {"formation_energy_eV_per_atom": -0.212, "energy_above_hull_meV_per_atom": 21, "cohesive_energy_eV_per_atom": 3.02, "band_gap_eV": 0.0, "states_at_fermi_level_per_eV_per_atom": 0.66, "unenhanced_sommerfeld_coefficient_mJ_per_K2_per_mol_of_atoms": 1.55, "density_g_per_cm3": 5.19, "volume_Å3_per_atom": 31.35, "magnetic_order": "ferrimagnetic", "kind_of_order_is_decided_in_this_method": false, "net_moment_μB_per_formula_unit": 0.26, "dimensions_of_bonding": 3, "is_polar": false, "nearest_neighbours_Å": {"La–Zn": 3.19, "Ca–Ca": 3.83}, "neighbours": {"Ca": "4 Ca at 3.83 Å and 8 La at 3.97 Å [cuboctahedron]", "La1": "8 Zn at 3.27 Å and 6 La (2 at 3.51 and 4 at 3.83 Å)", "La2": "4 Zn at 3.19 Å, 5 La (1 at 3.51 and 4 at 3.83 Å) and 4 Ca at 3.97 Å", "Zn": "8 La (4 at 3.19 and 4 at 3.27 Å)"}, "shortest_distances_of_other_pairs_Å": {"Zn–Zn": 3.65}, "lowest_mixture_of_other_formulas": [{"formula": "La2Zn", "space_group": "I4/mmm", "share_of_atoms": 0.667, "formation_energy_eV_per_atom": -0.242, "structure_is_by_analogy": true}, {"formula": "CaLaZn2", "space_group": "Fm-3m", "share_of_atoms": 0.222, "formation_energy_eV_per_atom": -0.322, "structure_is_from": "the Materials Project"}, {"formula": "Ca", "share_of_atoms": 0.111}], "energy_above_that_mixture_meV_per_atom": 21}, "structure": {"cell": {"a": 3.829, "c": 12.829}, "sites": [["Ca", "1a", 0, 0, 0], ["La", "1d", 0.5, 0.5, 0.5], ["La", "2h", 0.5, 0.5, 0.2265], ["Zn", "2g", 0, 0, 0.3577]], "relaxed_in": "r²SCAN", "before_relaxation": {"source": "a calculated one from the Alexandria database", "space_group": "P4/mmm", "cell": {"a": 3.823, "c": 12.752}, "sites": [["Ca", "1a", 0, 0, 0], ["La", "1d", 0.5, 0.5, 0.5], ["La", "2h", 0.5, 0.5, 0.2205], ["Zn", "2g", 0, 0, 0.3552]]}}, "notes_on_the_results": {"notes": ["The relaxed crystal is itself among the listed phases, one from Alexandria.", "The magnetic order is undecided, since a rougher run with opposed spins, which are slight within the atomic spheres, ended near or below parallel spins and wasn't followed up. DFT often gives a metal weak moments that the real one lacks, so this one's may not be real."]}, "run_times": {"relaxation_and_ground_state": ["The learned potential PET-MAD, first guess at the structure, which DFT may not use (6 atoms): 11 s on 4 vCPUs (AMD EPYC).", "r²SCAN single point, 12 runs: from 9 s (6 atoms, 256 k-points, light settings) to 78 s (6 atoms, 486 k-points, spin-polarised) on 4 vCPUs (AMD EPYC), summing to 6.3 min.", "r²SCAN single point (12 atoms, 128 k-points, spin-polarised, light settings): 15 s on 16 vCPUs (AMD EPYC).", "r²SCAN relaxation (6 atoms, 196 k-points, spin-polarised, 4 steps): 12 s on 16 vCPUs (AMD EPYC).", "r²SCAN single point with band energies (6 atoms, 486 k-points, bands at 126 k-points, spin-polarised): 39 s on 16 vCPUs (AMD EPYC).", "Together these used 43 vCPU-minutes."]}}